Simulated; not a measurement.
{"formula": "Li2GeO3", "space_group": "Cmc2_1", "property": "the elastic constants, and the bulk, shear and Young's moduli", "method": {"name": "small strains, starting from the crystal as relaxed in revPBE+D3", "program": "our DFT code", "run_in": "revPBE+D3", "as_run": ["Our DFT code strained the relaxed crystal, in revPBE+D3."], "in_general": "The cell is strained slightly along each independent direction, its atoms are relaxed, and the elastic constants are read from the stresses, in the ground state's own method and magnetic order. The moduli are Hill's means for a dense polycrystal at 0 K. They say how a perfect crystal gives at first, and nothing of when it yields or breaks. Our DFT code, VASP or ABINIT gives the forces and stresses, and our own scripts fit the constants to them. Outside our DFT code they also relax the atoms, and they correct VASP's stress for its cutoff."}, "notes": ["Our DFT code strained the relaxed crystal, in revPBE+D3."], "values": {"bulk_modulus_in_GPa": 75, "shear_modulus_in_GPa": 42, "Young's_modulus_in_GPa": 106}, "structure": {"cell": {"a": 9.556, "b": 5.435, "c": 4.868}, "sites": [["Li", "8b", 0.1748, 0.1594, 0], ["Ge", "4a", 0, 0.3193, 0.4914], ["O", "4a", 0, 0.3603, 0.8668], ["O", "8b", 0.1552, 0.1793, 0.3957]], "relaxed_in": "revPBE+D3", "starting_structure": "a measured one from the Crystallography Open Database"}, "notes_on_the_results": {"notes": ["Elastic constants in GPa (atoms relaxed under strains of about 1%, x along a and y in the plane of a and b): C₁₁ = 132, C₁₂ = 50.4, C₁₃ = 49.1, C₂₂ = 121, C₂₃ = 45.6, C₃₃ = 134, C₄₄ = 50.8, C₅₅ = 43.4, C₆₆ = 35.4.", "A polycrystal, by Hill's mean: bulk modulus 75.2 GPa, shear modulus 41.7 GPa, Young's modulus 106 GPa, Poisson's ratio 0.27."]}, "run_times": {"this_calculation": ["Our DFT code, revPBE+D3 relaxation in a fixed cell for the elastic constants, 7 runs (12 atoms, 144 k-points): from 25 s (2 steps) to 2.5 min (6 steps) on 4 vCPUs (Intel Xeon), summing to 10 min."]}}